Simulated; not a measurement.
{"formula": "La2FeRu2", "space_group": "Immm", "property": "magnetic ground state among collinear orders", "method": {"name": "r²SCAN", "program": "dft", "known_error": "On metals of V to Ni other than oxides and halides in our tests, it told rightly whether a magnet has a net moment or is an antiferromagnet in 82 of 96, made strong magnets' net moments 14% too large on average, and gave moments to 13 of 22 that have no magnetic order. Its competing phases and elements may have used any of our builds. Put on one zero, their energies agreed within 0.13 meV per atom in nine of ten, but about one magnetic run in fifty ended in another state."}, "notes": ["The moments are spins alone, and a site's is that within a sphere whose radius is about 0.4 of its atom's shortest bond.", "r²SCAN puts the magnetic metals Cr, Fe and Co too low in energy beside many of their compounds, so one that has been made can seem unstable, most of all where that element is among its competing phases.", "Plain r²SCAN's moments in the antiferromagnetic metals that we tested were about right where the measured ones are large, but 1 to 2 μB too high where those are about 2 μB or less. Plain r²SCAN also gives moments, small or large, to many metals that have no magnetic order."], "caution": "Some of these results are doubtful; see the notes after them.", "structure": {"cell": {"a": 4.029, "b": 6.022, "c": 8.727}, "sites": [["La", "4i", 0, 0, 0.2973], ["Fe", "2b", 0, 0.5, 0.5], ["Ru", "4g", 0, 0.2502, 0]], "relaxed_in": "r²SCAN", "starting_structure": "a calculated one from the Alexandria database"}, "values": {"magnetic_order": "antiferromagnetic", "kind_of_order_is_decided_in_this_method": true, "net_moment_μB_per_formula_unit": 0.0, "site_moments_μB": {"La": [0.08, -0.08], "Fe": [2.98, -2.98]}, "list_of_orders": [{"order": "the ground state's order (spins opposed in all of the Fe–Fe pairs at 3.97 Å, half at 5.69 Å and none at 6.11 Å)", "energy_meV_per_magnetic_atom": -29}, {"order": "spins opposed in none of the Fe–Fe pairs at 3.97 Å, half at 5.69 Å and all at 6.11 Å", "energy_meV_per_magnetic_atom": -27}, {"order": "spins opposed in all of the Fe–Fe pairs at 3.97 Å, half at 5.69 Å and half at 6.11 Å", "energy_meV_per_magnetic_atom": -23}, {"order": "spins opposed in all of the Fe–Fe pairs at 3.97 Å, half at 5.69 Å and all at 6.11 Å", "energy_meV_per_magnetic_atom": -21}, {"order": "parallel spins", "energy_meV_per_magnetic_atom": 0}]}, "ground_state": {"method": "r²SCAN", "program": "dft", "energy_above_hull_meV_per_atom": 61}, "notes_on_the_results": {"notes": ["By their coarse meshes of k-points, the list's energies can be several meV off.", "Spins are opposed in all of the Fe–Fe pairs at 4.03 Å and in half at 5.67 Å. The spins form alternating (101) layers, 3.7 Å apart.", "This is the lowest state found from eight collinear starts. The list's distances and energies, per Fe, are from rougher runs with fewer k-points, on the structure relaxed from parallel spins. With the two compared states relaxed and with the full k-points, this state lies 35 meV per Fe below parallel spins. The list leaves out further states, from +14.3 up.", "By our own fit to the orders' energies, the couplings compete. So a non-collinear order, which this search leaves out, is likely to be lower.", "In its magnetic order, a distortion strains the crystal by up to 1.3% and shifts atoms by up to 0.04 Å, which is averaged out in the structure that is given."]}}